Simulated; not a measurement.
{"material": "amorphous Si₄₇C₂₄H₂₀N₉ at 2.369 g/cm³", "family": "covalent amorphous films", "design": {"base": "Si", "second": "C", "second_percent": 24, "third": "H", "third_percent": 20, "fourth": "N", "fourth_percent": 9, "packing": 97}, "nominal_atomic_percent": {"C": 24.0, "H": 20.0, "N": 9.0, "Si": 47.0}, "method": "One cell of this glass, which learned potentials quenched from the melt and DFT then relaxed. One cell's values scatter about the glass's. Springs hindered gas molecules from forming while it was hot, and where there is Si they also hinder any O from bonding to C or H. The density is an input. So fast a quench leaves far more dangling bonds than a real film has, and the composition may really crystallise or unmix. VASP then calculated the cells in r²SCAN+rVV10 at one k-point, without spin. A cell counts as relaxed if no force is over 0.15 eV/Å. A learned potential proposes how the ions follow a strain or a field, and directions in which it slides are pinned. That can leave one cell's modulus a fifth too high. The moduli are Voigt's averages, an upper bound. Neighbours are counted within 0.4 Å of the sum of their covalent radii but not across four-membered rings, and their means are over the atoms other than hydrogen. The mean bond length averages each kind of bond's median, and leaves out bonds to hydrogen. The formation energy is from the elements' crystals and molecules, whose runs had their own cutoff and k-meshes, with no correction. The electrons' responses are plain r²SCAN's. The spectrum is of independent electrons on a finer mesh, with the empty bands raised by HSE06's shift. The index is at 633 nm, from ε∞ in a finite field, with that spectrum's dispersion. A defect's absorption can pull a cell's index below √ε∞.", "check_against_measurements": {"summary": "Against measurements on deposited films, at their measured densities, this method's mean error, and its root-mean-square error in a change, were: Young's modulus 15% high and 31% (9 cases, and 4 with no value); index 31% high and 76% (10 cases, and 7 with no value); dielectric constant κ 4% low and 23% (13 cases, and 1 with no value). Over amorphous materials of all sorts, they were 1% high and 2% for 50 bond lengths, and 1% high and 13% for 53 coordination numbers. The index did no better than predicting no change. No formation energy or thermal conductivity was compared.", "properties": {"Young's modulus": {"bar": "missed, with an error in a change of 31%, against a bar of 22% and 143% for predicting no change", "least_change_taken_as_resolved": "37%"}, "dielectric constant κ": {"bar": "missed, with an error in a change of 23%, against a bar of 15% and 40% for predicting no change", "least_change_taken_as_resolved": "27%"}, "mean bond length": {"bar": "missed, with an error in a change of 2.7% among films, against a bar of 2% and 22% for predicting no change", "least_change_taken_as_resolved": "4%"}, "mean coordination number": {"bar": "missed, with an error in a change of 13% (15% among films), against a bar of 10% and 69% for predicting no change", "least_change_taken_as_resolved": "17%"}}, "failed": {"refractive index": "an error in a change of 76%, against a bar of 3.5% and 18% for predicting no change"}}, "atoms_in_the_cell": {"C": 28, "H": 23, "N": 11, "Si": 55}, "density_g_per_cm3": 2.369, "youngs_modulus_gpa": 163.34, "mean_coordination": 3.798, "mean_bond_length_angstrom": 1.958, "formation_energy_ev_per_atom": -0.066, "pressure_gpa": -7.37, "static_dielectric_constant": 11.696, "refractive_index": 2.658, "bulk_modulus_gpa": 82.285, "shear_modulus_gpa": 69.854, "electronic_dielectric_constant": 7.588, "hse06_gap_between_levels_at_gamma_ev": 1.048, "failures": [], "structure_from_the_learned_potential": {"cubic_cell_side_angstrom": 11.3, "positions_angstrom": {"C": [[10.274, 10.072, 2.636], [2.448, 9.793, 6.374], [9.096, 1.375, 4.033], [9.524, 10.835, 11.024], [5.752, 3.845, 8.235], [6.983, 5.999, 6.584], [1.112, 7.507, 7.696], [0.011, 8.661, 5.068], [0.2, 3.63, 6.366], [9.058, 4.19, 8.415], [6.004, 1.154, 3.581], [4.479, 9.849, 4.386], [10.038, 6.419, 6.686], [1.496, 1.548, 7.774], [9.709, 1.37, 7.185], [1.528, 3.972, 0.585], [7.643, 1.701, 9.486], [10.867, 4.259, 3.264], [4.484, 3.359, 1.939], [8.177, 8.25, 0.92], [8.598, 3.764, 5.434], [5.22, 3.775, 5.151], [3.813, 1.18, 5.717], [0.296, 1.38, 1.82], [2.174, 3.283, 3.828], [11.276, 10.46, 8.514], [0.692, 0.648, 4.824], [6.351, 10.539, 10.669]], "H": [[4.48, 9.797, 8.851], [2.045, 10.592, 0.888], [3.957, 6.809, 10.965], [7.174, 5.956, 9.318], [1.554, 0.483, 10.328], [3.735, 11.254, 10.584], [2.755, 1.635, 0.611], [7.784, 5.635, 0.857], [9.619, 10.1, 6.267], [0.353, 9.064, 10.898], [2.488, 6.406, 1.571], [5.449, 8.012, 7.652], [8.239, 3.712, 2.674], [3.816, 8.991, 0.498], [8.105, 3.784, 11.216], [5.166, 10.365, 6.916], [5.304, 5.309, 10.551], [2.612, 5.478, 8.83], [3.66, 7.618, 8.73], [9.225, 2.047, 0.769], [1.117, 6.59, 10.943], [2.34, 9.508, 9.108], [7.083, 5.409, 3.905]], "N": [[6.808, 1.613, 6.433], [9.821, 8.215, 9.232], [3.046, 0.6, 2.953], [8.257, 10.322, 8.456], [3.137, 3.456, 7.402], [1.389, 5.967, 5.088], [4.755, 1.142, 8.494], [7.618, 10.934, 1.914], [3.895, 6.097, 6.601], [3.945, 5.803, 3.57], [10.817, 1.989, 9.975]], "Si": [[3.987, 4.044, 3.568], [0.152, 1.687, 6.406], [2.775, 6.695, 8.006], [3.356, 1.706, 7.441], [10.646, 6.1, 2.353], [5.069, 6.959, 2.712], [1.484, 9.359, 7.907], [10.733, 6.927, 8.445], [4.698, 7.781, 0.498], [6.054, 11.152, 1.117], [8.186, 8.549, 8.672], [7.021, 2.78, 11.05], [8.48, 1.919, 5.845], [1.454, 3.425, 7.863], [2.018, 0.6, 1.566], [0.334, 7.144, 5.979], [10.589, 9.585, 10.004], [7.666, 0.235, 3.534], [9.003, 6.454, 0.613], [10.332, 1.187, 0.305], [6.789, 8.612, 10.84], [8.986, 9.969, 1.338], [5.464, 7.103, 6.48], [9.67, 10.825, 7.539], [10.697, 0.457, 3.356], [4.811, 11.015, 9.599], [3.404, 3.376, 0.496], [10.395, 8.52, 3.54], [0.865, 4.331, 4.733], [6.966, 4.711, 5.194], [9.265, 2.362, 8.781], [9.234, 3.334, 3.707], [1.071, 10.113, 5.149], [5.62, 8.413, 4.473], [0.691, 0.736, 9.156], [5.165, 3.899, 10.113], [4.498, 4.321, 6.845], [2.435, 1.458, 4.361], [2.88, 8.884, 4.59], [4.051, 10.65, 6.008], [8.364, 7.337, 6.516], [3.021, 6.539, 4.86], [0.484, 3.679, 10.202], [5.839, 2.137, 1.826], [9.826, 4.532, 6.691], [7.933, 8.887, 4.55], [5.514, 1.921, 5.22], [10.01, 5.199, 9.831], [0.847, 3.21, 2.258], [7.936, 11.204, 9.929], [6.273, 1.997, 8.104], [4.654, 11.134, 3.045], [1.272, 5.861, 0.937], [7.42, 7.573, 2.57], [7.262, 4.981, 8.203]]}}, "structure_relaxed_by_dft": {"cubic_cell_side_angstrom": 11.3, "positions_angstrom": {"C": [[10.269, 10.033, 2.624], [2.43, 9.763, 6.396], [9.077, 1.34, 4.036], [9.501, 10.803, 11.014], [5.717, 3.809, 8.209], [6.945, 5.974, 6.555], [1.092, 7.462, 7.703], [11.277, 8.636, 5.078], [0.176, 3.601, 6.362], [9.024, 4.16, 8.371], [5.979, 1.126, 3.543], [4.461, 9.819, 4.39], [10.003, 6.392, 6.661], [1.476, 1.507, 7.758], [9.692, 1.336, 7.182], [1.512, 3.947, 0.554], [7.619, 1.684, 9.481], [10.829, 4.237, 3.248], [4.466, 3.332, 1.898], [8.141, 8.222, 0.927], [8.557, 3.733, 5.404], [5.18, 3.737, 5.135], [3.792, 1.152, 5.704], [0.258, 1.35, 1.811], [2.141, 3.251, 3.801], [11.253, 10.416, 8.508], [0.676, 0.618, 4.823], [6.325, 10.501, 10.672]], "H": [[4.477, 9.744, 8.819], [1.952, 10.507, 0.914], [4.026, 6.695, 10.972], [7.156, 5.929, 9.3], [1.543, 0.442, 10.316], [3.694, 11.189, 10.568], [2.683, 1.5, 0.537], [7.726, 5.604, 0.754], [9.609, 10.052, 6.258], [0.339, 9.032, 10.902], [2.508, 6.412, 1.489], [5.428, 7.994, 7.638], [8.195, 3.64, 2.626], [3.784, 8.908, 0.423], [8.115, 3.837, 11.094], [5.158, 10.356, 6.919], [5.216, 5.312, 10.435], [2.61, 5.442, 8.854], [3.648, 7.59, 8.737], [9.188, 2.023, 0.746], [1.024, 6.55, 10.944], [2.297, 9.45, 9.162], [7.006, 5.369, 3.861]], "N": [[6.786, 1.577, 6.418], [9.79, 8.18, 9.209], [3.018, 0.562, 2.933], [8.231, 10.295, 8.458], [3.108, 3.426, 7.381], [1.374, 5.937, 5.085], [4.727, 1.102, 8.494], [7.607, 10.913, 1.897], [3.862, 6.074, 6.592], [3.929, 5.776, 3.56], [10.798, 1.957, 9.954]], "Si": [[3.961, 4.008, 3.542], [0.132, 1.647, 6.391], [2.752, 6.663, 8.023], [3.326, 1.669, 7.425], [10.577, 6.101, 2.357], [5.12, 6.916, 2.713], [1.475, 9.314, 7.928], [10.704, 6.884, 8.432], [4.7, 7.727, 0.491], [6.026, 11.124, 1.12], [8.148, 8.525, 8.66], [7.045, 2.793, 11.036], [8.46, 1.881, 5.835], [1.434, 3.39, 7.853], [1.973, 0.541, 1.55], [0.311, 7.126, 5.976], [10.567, 9.543, 10.006], [7.644, 0.186, 3.53], [8.972, 6.43, 0.63], [10.303, 1.155, 0.291], [6.776, 8.57, 10.843], [8.956, 9.92, 1.33], [5.433, 7.09, 6.46], [9.645, 10.788, 7.535], [10.675, 0.427, 3.357], [4.785, 10.962, 9.593], [3.385, 3.414, 0.465], [10.45, 8.478, 3.514], [0.839, 4.304, 4.72], [6.921, 4.678, 5.168], [9.235, 2.338, 8.753], [9.194, 3.292, 3.676], [1.074, 10.081, 5.141], [5.614, 8.388, 4.46], [0.67, 0.694, 9.145], [5.157, 3.875, 10.082], [4.466, 4.289, 6.815], [2.417, 1.428, 4.347], [2.862, 8.862, 4.574], [4.034, 10.622, 6.006], [8.332, 7.333, 6.463], [2.998, 6.512, 4.833], [0.475, 3.653, 10.165], [5.838, 2.096, 1.755], [9.788, 4.506, 6.656], [7.911, 8.886, 4.507], [5.49, 1.884, 5.198], [9.981, 5.143, 9.807], [0.82, 3.183, 2.243], [7.907, 11.182, 9.935], [6.25, 1.952, 8.09], [4.62, 11.08, 3.034], [1.244, 5.851, 0.951], [7.622, 7.28, 2.613], [7.235, 4.958, 8.171]]}}, "run_times": ["melt and quenches on learned NEPs in LAMMPS, and an anneal on PET-MAD-S 1.6, 6 runs (117 to 119 atoms): 5,128 to 5,593 s each on 4 vCPUs (AMD EPYC).", "r²SCAN+rVV10 relaxation in VASP, 6 runs (117 to 119 atoms): 443 to 1,067 s each on 16 vCPUs (AMD EPYC, Intel Xeon).", "r²SCAN response to a field in VASP, 4 runs (117 atoms): 902 to 2,456 s each on 16 vCPUs (AMD EPYC, Intel Xeon).", "r²SCAN+rVV10 force constants in VASP, 4 runs (117 atoms): 525 to 699 s each on 16 vCPUs (AMD EPYC).", "r²SCAN+rVV10 elastic constants in VASP, 6 runs (117 to 119 atoms): 635 to 1,097 s each on 16 vCPUs (AMD EPYC, Intel Xeon).", "HSE06 levels in VASP, 4 runs (117 atoms): 107 to 167 s each on 16 vCPUs (AMD EPYC, Intel Xeon).", "r²SCAN optical spectrum in VASP, 4 runs (117 atoms): 333 to 592 s each on 16 vCPUs (AMD EPYC, Intel Xeon)."]}